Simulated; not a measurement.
{"formula": "La6WO12", "space_group": "R-3", "property": "spin–orbit splittings at the band edges", "method": {"name": "r²SCAN with spin–orbit coupling", "program": "dft", "known_error": "In our tests on 11 semiconductors with no atom heavier than tellurium, r²SCAN's split-off energies were typically 5% under the measured ones (in Carrier and Wei, arXiv:cond-mat/0403409), while its gaps are usually too narrow, and its spin splittings have had only one test against measurement (Sakano et al., arXiv:1205.3005)."}, "notes": ["The bands, and so the gap, were made self-consistent with spin–orbit coupling, with no atom moved.", "The crystal has an inversion, which with time reversal keeps every level twofold, so no band's spins are split.", "Coordinates of k are in the reciprocal axes of the conventional cell.", "The remaining notes are on the crystal's structure and ground state.", "In a wide-gap oxide of Ti, V, Nb, Ta, Mo or W, the gap in r²SCAN is typically 0 to 15% below the measured edge of absorption, by our tests."], "structure": {"cell": {"a": 10.306, "c": 9.936}, "sites": [["La", "18f", 0.0477, 0.2561, 0.6487], ["W", "3a", 0, 0, 0], ["O", "18f", 0.0372, 0.2276, 0.4045], ["O", "18f", 0.0399, 0.175, 0.8937]], "relaxed_in": "r²SCAN", "starting_structure": "a calculated one from the Alexandria database"}, "values": {"r²SCAN_gap_without_the_coupling_eV": 3.59, "r²SCAN_gap_with_the_coupling_eV": 3.49, "valence_top_at": "near k = (0.5, −0.42, 0.07)", "conduction_bottom_at": "near k = (0, 1, 0.19)", "valence_spin_splitting_meV": 0, "valence_spin_splitting_coefficient_α_eV_Å": 0, "conduction_spin_splitting_meV": 0, "conduction_spin_splitting_coefficient_α_eV_Å": 0}, "ground_state": {"method": "r²SCAN", "program": "dft", "energy_above_hull_meV_per_atom": 0, "magnetic_order": "none"}, "notes_on_the_results": {"notes": ["Without the coupling, neither edge is a threefold level that lies clear of the other bands, so no split-off energy is given."]}, "run_times": {"this_property": ["r²SCAN+SOC single point with band energies (19 atoms, 54 k-points, with a search for the band edges): 4.3 min on 16 vCPUs (AMD EPYC)."]}}